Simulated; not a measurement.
{"formula": "Cr5Al2C3", "space_group": "R-3m", "property": "magnetic ground state among collinear orders", "method": {"name": "r²SCAN", "program": "dft", "known_error": "On metals of V to Ni other than oxides and halides in our tests, it told rightly whether a magnet has a net moment or is an antiferromagnet in 82 of 96, made strong magnets' net moments 14% too large on average, and gave moments to 13 of 22 that have no magnetic order. Its competing phases and elements may have used any of our builds. Put on one zero, their energies agreed within 0.13 meV per atom in nine of ten, but about one magnetic run in fifty ended in another state."}, "notes": ["The moments are spins alone, and a site's is that within a sphere whose radius is about 0.4 of its atom's shortest bond.", "A label such as Cr1 counts that element's sites, in the structure's order.", "r²SCAN puts the magnetic metals Cr, Fe and Co too low in energy beside many of their compounds, so one that has been made can seem unstable, most of all where that element is among its competing phases.", "r²SCAN can give a metal moments that are too large, or that the real one lacks, and can choose the wrong order."], "caution": "Some of these results are doubtful; see the notes after them.", "values": {"magnetic_order": "antiferromagnetic", "kind_of_order_is_decided_in_this_method": true, "net_moment_μB_per_formula_unit": 0.0, "site_moments_μB": {"Cr1": [1.44, -1.44], "Cr2": [1.29, -1.29], "Cr3": [1.64, -1.64], "C1": [0.09, -0.09]}, "list_of_orders": [{"order": "the ground state's order (spins opposed in 2/3 of the Cr2–Cr2 pairs at 2.74 Å, 1/3 of the Cr1–Cr3 pairs at 2.87 Å and none of the Cr2–Cr3 pairs at 4.22 Å)", "energy_meV_per_magnetic_atom": -69}, {"order": "spins opposed in 1/3 of the Cr2–Cr2 pairs at 2.74 Å, 1/3 of the Cr1–Cr3 pairs at 2.87 Å and none of the Cr2–Cr3 pairs at 4.22 Å", "energy_meV_per_magnetic_atom": -57}, {"order": "spins opposed in 2/3 of the Cr2–Cr2 pairs at 2.74 Å, 2/3 of the Cr1–Cr3 pairs at 2.87 Å and none of the Cr2–Cr3 pairs at 4.22 Å", "energy_meV_per_magnetic_atom": -31}, {"order": "parallel spins", "energy_meV_per_magnetic_atom": 0}]}, "structure": {"cell": {"a": 2.858, "c": 45.959}, "sites": [["Cr", "3a", 0, 0, 0], ["Cr", "6c", 0, 0, 0.1904], ["Cr", "6c", 0, 0, 0.2822], ["Al", "6c", 0, 0, 0.0974], ["C", "3b", 0, 0, 0.5], ["C", "6c", 0, 0, 0.3604]], "relaxed_in": "r²SCAN", "starting_structure": "a calculated one, made by putting other elements into a structure from the Materials Project or the Crystallography Open Database and relaxing it with the learned potential PET-OMat"}, "ground_state": {"method": "r²SCAN", "program": "dft", "energy_above_hull_meV_per_atom": 22}, "notes_on_the_results": {"notes": ["By their coarse meshes of k-points, the list's energies can be several meV off.", "Spins are opposed in 2/3 of the Cr2–Cr2 pairs at 2.74 Å and in 2/3 of the Cr1–Cr1 pairs at 2.86 Å.", "This is the lowest state found from 39 collinear starts. The list's distances and energies, per Cr, are from rougher runs with fewer k-points, on one structure close to the final one. With the two compared states relaxed and with the full k-points, this state lies 63 meV per Cr below parallel spins. The list leaves out further states, from −0.5 up.", "In its magnetic order, a distortion strains the crystal by up to 0.3% and shifts atoms by up to 0.09 Å, which is averaged out in the structure that is given."]}}